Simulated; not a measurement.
{"formula": "Y3GaC3", "space_group": "Pmma", "property": "orbital make-up of the electronic states", "method": {"name": "r²SCAN, with Löwdin's projections of the states", "program": "our DFT code", "known_error": "In our tests on 61 crystals, our DFT code and VASP agreed within 0.05 eV on a centre and 1 point on a share nine times in ten, but another choice of orbitals often changes a share by 10 to 60% of itself, and typically moves a centre by 0.1 eV, or by 0.3 for an early metal's d and 0.7 for a metal's p."}, "notes": ["Our DFT code projects the states on free atoms' orbitals, made orthogonal by Löwdin's method, and our own script averages over energy, so counts and shares are approximate.", "A shell's centre is the mean energy of the middle 80% of its filled states, over all its element's atoms, and its marks are the means around their 10% and 90% points. Its count includes its share of the bonds, so a formally empty shell has one too.", "Energies are from the Fermi level, and states are counted down to −17 eV. A shell may have gaps between its marks, so its centre is a mean and needn't be a level. Weight in a distant band can pull a mark far out, and the centre too.", "Densities of states are of both spins, and are converged to about 5%, except beside narrow peaks and in dips. Those at the Fermi level are averaged over about 0.1 eV, so beside a steep edge they take in its tail.", "The rest of the states lies in shells that aren't named, such as most elements' outer s, or in no orbital, as between the atoms. Most metals' empty p shells aren't projected on, so their neighbours' counts and shares take in part of that weight.", "The d shell of Y is wide enough to take in part of the neighbours' states, so its weight in the filled states and at the Fermi level can be too high."], "structure": {"cell": {"a": 7.071, "b": 3.579, "c": 9.822}, "sites": [["Y", "2e", 0.25, 0, 0.0435], ["Y", "4j", 0.0109, 0.5, 0.3058], ["Ga", "2e", 0.25, 0, 0.4995], ["C", "2e", 0.25, 0, 0.2924], ["C", "4j", 0.0085, 0.5, 0.9333]], "relaxed_in": "r²SCAN", "starting_structure": "a calculated one, made by putting other elements into a structure from the Materials Project or the Crystallography Open Database and relaxing it with the learned potential PET-OMat"}, "values": {"filled_shells": {"Y 4d": {"electrons_per_atom": 1.9, "centre_eV": -2.93, "lower_mark_eV": -8.3, "upper_mark_eV": -0.5}, "Ga 4s": {"electrons_per_atom": 1.1, "centre_eV": -6.24, "lower_mark_eV": -10.5, "upper_mark_eV": -3.0}, "Ga 4p": {"electrons_per_atom": 2.2, "centre_eV": -2.37, "lower_mark_eV": -7.1, "upper_mark_eV": -0.7}, "C 2p": {"electrons_per_atom": 3.2, "centre_eV": -3.91, "lower_mark_eV": -8.1, "upper_mark_eV": -1.4}}, "states_at_the_fermi_level_per_eV_per_atom": 0.3, "mean_states_per_eV_per_atom_in_ranges_from_the_fermi_level": {"−1.5 to 0 eV": 0.34, "−0.3 to 0 eV": 0.31, "0 to 0.3 eV": 0.28, "0 to 1.5 eV": 0.34}, "shares_at_the_fermi_level_percent": {"Y 4d": 60, "C 2p": 21, "Ga 4p": 13, "Ga 4s": 1, "the rest": 6}, "states_at_the_fermi_level_per_eV_per_atom_of_its_element": {"Y 4d": 0.42, "Ga 4s": 0.021, "Ga 4p": 0.27, "C 2p": 0.15}}, "ground_state": {"method": "r²SCAN", "program": "our DFT code", "energy_above_hull_meV_per_atom": 6, "magnetic_order": "none"}, "notes_on_the_results": {"notes": ["Within 1.5 eV of the Fermi level the density of states, per eV and atom and averaged over about 0.1 eV, is highest (0.49) at −0.95 eV. It stays above half of that from −1.38 to −0.48 eV. Within 1.5 eV of the Fermi level it is lowest (0.22) at −1.45 eV."]}, "run_times": {"this_property": ["Our DFT code, r²SCAN single point with density of states (14 atoms, 200 k-points, 1,260-point k-mesh for the density of states): 34 s on 16 vCPUs (AMD EPYC)."]}}